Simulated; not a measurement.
{"formula": "Cs2Cu2CrS4", "space_group": "P4_2/mcm", "property": "magnetic ordering temperature, exchange couplings and magnons", "method": {"name": "r²SCAN fit to collinear orders' energies, with a classical Monte Carlo", "program": "The DFT code and UppASD 6.0.2", "known_error": "On insulators in our tests, it came within a quarter of the measured ordering temperature for 8 of 17, and was mostly too high."}, "notes": ["These values belong to the calculated collinear order, which may well not be the real one, and another order would have others.", "The couplings are from the energies of collinear orders, with the relaxed crystal held. 12 runs were made, in cells of up to 36 atoms. The k-meshes have 24 to 75 points.", "The Curie–Weiss temperature is much rougher than an ordering temperature, and can have the wrong sign where couplings compete.", "A coupling's neighbours are the number of such pairs that an atom of its first site has, on average.", "With the same couplings, quantum spins S would have mean-field and Curie–Weiss temperatures (S + 1)/S times as large as these classical ones.", "For Cr, Mn, Fe and Ni, r²SCAN's couplings are about 1.2 to 2.2 times too strong (judging by Alaei et al., arXiv:2504.15764). Classical spins order too low, which partly hides that in the temperature.", "The remaining notes are on the crystal's structure and ground state.", "r²SCAN can choose the wrong magnetic order, or give one to a crystal that really has none."], "caution": "The crystal's structure or ground state is in some doubt; see the notes after the results.", "values": {"curie_temperature_K": 9.5, "mean_field_temperature_K": 12, "curie_weiss_temperature_K": 12, "model_keeps_the_order": true, "magnon_bandwidth_meV": 4.7, "spin_wave_stiffness_meV_Å2": 23, "exchange_stiffness_pJ_per_m": 0.08, "mean_spins_with_what_they_induce_μB": {"Cr": 2.0}, "chief_couplings": [{"pair": "Cr–Cr", "distance_Å": 5.69, "neighbours": 4, "J_meV": 0.48}, {"pair": "Cr–Cr", "distance_Å": 6.81, "neighbours": 2, "J_meV": 0.19}, {"pair": "Cr–Cr", "distance_Å": 8.05, "neighbours": 4, "J_meV": 0.14}, {"pair": "Cr–Cr", "distance_Å": 8.87, "neighbours": 8, "J_meV": 0.04}]}, "structure": {"cell": {"a": 5.69, "c": 13.614}, "sites": [["Cs", "4i", 0.2623, 0.2623, 0], ["Cu", "4e", 0, 0.5, 0.25], ["Cr", "2b", 0, 0, 0.25], ["S", "8o", 0.2309, 0.2309, 0.3376]], "relaxed_in": "r²SCAN", "starting_structure": "a guess, made by putting other elements into another crystal's structure, and relaxing or resizing it with learned potentials"}, "ground_state": {"method": "r²SCAN", "program": "dft", "energy_above_hull_meV_per_atom": 0, "magnetic_order": "ferromagnetic", "kind_of_order_is_decided_in_this_method": false}, "notes_on_the_results": {"notes": ["They are fitted to E = −Σ J e·e over pairs of unit vectors, so a positive J favours parallel spins. There are 4 couplings, out to 8.9 Å, which take in those of longer bonds. The fit misses the energies by 0.01 meV per spin, where those energies span 2.3 meV per spin.", "All of one atom's couplings add up to: Cr +3.22 meV.", "In the model this order is stable against every small turn, so no spiral, canting or other order lies lower.", "The magnons are from linear spin-wave theory without anisotropy. Their stiffness is the geometric mean of three principal values that run from 17 to 27 meV Å².", "The remaining notes are on the crystal's structure and ground state.", "The magnetic order is undecided, since the lowest states are too close to rank with confidence.", "The gap depends on the order: in r²SCAN and on the same k-points, another state, with opposed spins and no net moment, has a gap that is 0.15 eV wider.", "Without a U, the gap in r²SCAN of a compound with moments on an open d shell can be several times too narrow."]}, "run_times": {"this_property": ["r²SCAN single point, 2 runs (18 atoms, 75 k-points, spin-polarised): 38 to 62 s each on 4 vCPUs (Intel Xeon).", "r²SCAN single point, 10 runs (36 atoms, spin-polarised): from 16 s (32 k-points) to 48 s (24 k-points) on 16 vCPUs (Intel Xeon), summing to 4.9 min.", "UppASD, classical Heisenberg Monte Carlo temperature scan with the model's ground state and spin waves (2 spins and 18 couplings per cell, supercells of some thousands of spins): 25 s on 16 vCPUs (AMD EPYC).", "Together these used 92 vCPU-minutes."]}}